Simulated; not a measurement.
{"formula": "C12H15N3O7S", "space_group": "P2_1", "property": "band gap", "method": {"name": "HSE06, without phonons or spin–orbit coupling, but for the values that name the coupling", "program": "dft", "known_error": ""}, "notes": ["Coordinates of k are in the reciprocal axes of the conventional cell."], "structure": {"cell": {"a": 6.458, "b": 12.804, "c": 8.466, "beta": 104.4}, "sites": [["C", "2a", 0.0976, 0, 0.502], ["C", "2a", 0.0974, 0.9075, 0.417], ["C", "2a", 0.1424, 0.0029, 0.6704], ["C", "2a", 0.1482, 0.8155, 0.5061], ["C", "2a", 0.1913, 0.9098, 0.7572], ["C", "2a", 0.2696, 0.2906, 0.184], ["C", "2a", 0.279, 0.3946, 0.1337], ["C", "2a", 0.3111, 0.2656, 0.3476], ["C", "2a", 0.3282, 0.4731, 0.2485], ["C", "2a", 0.3603, 0.3447, 0.4649], ["C", "2a", 0.368, 0.4494, 0.4151], ["C", "2a", 0.4023, 0.3205, 0.639], ["H", "2a", 0.0652, 0.9049, 0.2854], ["H", "2a", 0.0623, 0.0723, 0.4347], ["H", "2a", 0.1145, 0.7168, 0.3152], ["H", "2a", 0.113, 0.6057, 0.8476], ["H", "2a", 0.1431, 0.0751, 0.7361], ["H", "2a", 0.2162, 0.7486, 0.7336], ["H", "2a", 0.2291, 0.6598, 0.5031], ["H", "2a", 0.2484, 0.4128, 0.0049], ["H", "2a", 0.2358, 0.9682, 0.9879], ["H", "2a", 0.2821, 0.836, 0.9797], ["H", "2a", 0.3069, 0.1853, 0.3864], ["H", "2a", 0.3363, 0.5541, 0.2129], ["H", "2a", 0.3619, 0.6263, 0.897], ["H", "2a", 0.3938, 0.2111, 0.7906], ["H", "2a", 0.4341, 0.494, 0.6338], ["O", "2a", 0.0211, 0.2298, 0.9106], ["O", "2a", 0.1577, 0.0965, 0.1178], ["O", "2a", 0.236, 0.6235, 0.8053], ["O", "2a", 0.3947, 0.176, 0.9713], ["O", "2a", 0.3819, 0.2211, 0.6713], ["O", "2a", 0.4102, 0.5269, 0.5236], ["O", "2a", 0.4527, 0.3877, 0.7467], ["N", "2a", 0.154, 0.7214, 0.4385], ["N", "2a", 0.1929, 0.8197, 0.672], ["N", "2a", 0.2376, 0.9035, 0.9197], ["S", "2a", 0.2028, 0.1914, 0.0357]], "relaxed_in": "r²SCAN+rVV10", "starting_structure": "a measured one from the Crystallography Open Database"}, "values": {"band_gap_eV": 3.49, "gap_type": "direct", "valence_top_at": "zone-boundary point k = (0.5, 0, 0)", "conduction_bottom_at": "zone-boundary point k = (0.5, 0, 0)", "least_direct_gap_eV": 3.49, "band_gap_with_spin_orbit_eV": 3.49}, "ground_state": {"method": "r²SCAN+rVV10", "program": "dft", "energy_above_hull_meV_per_atom": 154, "band_gap_eV": 2.75, "magnetic_order": "none"}, "notes_on_the_results": {"notes": ["The valence bands are as high at Γ, to within 0.01 eV.", "Spin–orbit coupling doesn't change the gap in r²SCAN on this structure, and so is taken not to change HSE06's.", "The remaining notes are on the crystal's structure and ground state.", "Its volume ends 6% smaller than in the measured structure from which it began. The calculation leaves out thermal and zero-point expansion."]}, "run_times": {"this_property": ["HSE06 single point with band energies (76 atoms, 20 k-points, bands at 6 k-points): 1.9 min on 32 vCPUs (Intel Xeon).", "r²SCAN single point, 2 runs (76 atoms): 16 s (20 k-points) and 59 s (60 k-points) on 16 vCPUs (Intel Xeon).", "r²SCAN single point with band energies, 3 runs (76 atoms, 20 k-points): from 25 s (bands at 10 k-points) to 87 s (bands at 70 k-points) on 16 vCPUs (Intel Xeon), summing to 2.9 min.", "r²SCAN+SOC single point with band energies (76 atoms, 20 k-points, with a search for the band edges over many further k-points): 7.9 min on 16 vCPUs (Intel Xeon).", "Together these used 4.2 vCPU-hours.", "Of these, the runs added for a study of the band edges with spin–orbit coupling (methods run: r²SCAN, r²SCAN+SOC) used 3.2 vCPU-hours.", "A calculation may also rest on runs that weren't added for it."]}}